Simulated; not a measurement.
{"formula": "SrZn2Sn2", "space_group": "P2_1/m", "property": "Seebeck coefficient against doping and temperature", "of": {"carriers": "electrons"}, "method": {"name": "Boltzmann equation at a constant relaxation time, on HSE06's bands with spin–orbit coupling, as our own script fitted them to its levels and r²SCAN's", "program": "The DFT code and BoltzTraP2 26.3.1", "known_error": "In our tests on five undoped semimetals at 300 K, it had the wrong sign in two, and missed the measured coefficients by 8 to 79 μV/K, while it gave another, Fe₂VAl, a false gap of about 1 eV. In later tests with the DFT code on ScAs and WSi₂, whose bands overlap by over 1 eV, it had the right signs, and missed their small coefficients by up to 7 μV/K. Our only test on a doped crystal whose bands overlap by over 0.1 eV in r²SCAN was Cu₃SbSe₄, which is really a semiconductor, and there it missed measured coefficients by up to 370 μV/K."}, "notes": ["Each mass is that of one parabolic band with as many electrons and the same conductivity or Seebeck coefficient. Those are of the electrons alone, and count the undoped crystal's own among them.", "While one sign of carrier conducts, the coefficient depends on how the relaxation time changes with energy, and not on its length. The second set of values has scattering in proportion to the density of states, which in doped crystals missed measurements by more, nearly always falling short, and sometimes had the wrong sign. Among undoped semimetals it had the measured sign in CoSi, NbP, NbAs, TaAs and ScAs, but on r²SCAN's bands not in Fe₂VAl.", "Doping only moves the Fermi level in the static crystal's bands, which is crude at 10²¹ per cm³. Phonon drag and polarons are left out, and whether the crystal can be so doped or so heated isn't calculated."], "caution": "Some of these results are doubtful; see the notes after them.", "values": {"seebeck_coefficient_microvolt_per_K": null}, "structure": {"cell": {"a": 4.684, "b": 4.593, "c": 11.295, "beta": 90.91}, "sites": [["Sr", "2e", 0.2346, 0.25, 0.2456], ["Zn", "2e", 0.2486, 0.25, 0.6377], ["Zn", "2e", 0.7874, 0.25, 0.9987], ["Sn", "2e", 0.2871, 0.25, 0.8697], ["Sn", "2e", 0.7458, 0.25, 0.5017]], "relaxed_in": "r²SCAN", "starting_structure": "a calculated one from the Materials Project"}, "ground_state": {"method": "r²SCAN", "program": "dft", "energy_above_hull_meV_per_atom": 0, "magnetic_order": "none"}, "notes_on_the_results": {"notes": ["The interpolation misses further points by about 31 meV, which is more than our check allows. So the figures are only a guide, and aren't counted as this crystal's values.", "The bands are r²SCAN's, corrected by a fit to HSE06's own levels at 62 k-points. Near the edges the fit misses a point that is left out of it by about 18 meV, on average.", "The bands have an overlap of 1.02 eV, against an overlap of 0.97 eV in r²SCAN with spin–orbit coupling. A narrow gap or an overlap can change much with the method, and these results with it. HSE06 was made self-consistent on a thin k-mesh, which can widen a narrow gap by about 0.05 eV.", "Within 0.3 eV of their bottom, the conduction bands have minima at a point near k = (0.06, 0.4, 0.17) (4 valleys), at a point near k = (0, 0.48, 0.31) (4 valleys, 0.02 eV higher), at a point near k = (0.44, 0, 0.06) (2 valleys, 0.13 eV higher), at a point near k = (0.45, 0, −0.31) (2 valleys, 0.14 eV higher) and further off at other points. Here k is in the reciprocal axes of the conventional cell. Valleys with a barrier of under 15 meV between them count as one.", "BoltzTraP2 interpolated the bands from 716 k-points that symmetry leaves distinct, and misses further points in and around the overlap by about 31 meV.", "If the real crystal has a gap, even HSE06 may leave it too narrow or closed, since the structure was relaxed without one, which can move the bonds that set it.", "The undoped crystal's own electrons and holes change the coefficient by 10 μV/K or more up to 10²¹ per cm³ at 300 K, up to 10²¹ at 600 K and up to 10²¹ at 900 K, and the second set's often at heavier doping and lower temperature too. Those values hang on the overlap, and on giving electrons and holes the same relaxation time.", "The undoped values hang on the overlap, and the coefficient above all on the assumption that electrons and holes have the same relaxation time.", "The values without an axis are for grains of all orientations side by side. In so low a symmetry the axes are the conductivity's principal ones, which are found anew at each doping and temperature. It can conduct under 5% as well along the third as it does at best, so the coefficient there is of little use, and a few carriers of the other sign can set it.", "The highest power factor is sought among the dopings of 10¹⁷ to 10²¹ per cm³ that give the coefficient the carriers' own sign, and leave the Fermi level within 0.5 eV of the overlap. At 300, 600 and 900 K it is still rising at one of those limits. At 300, 600 and 900 K its coefficient is under 100 μV/K in size, so the carriers' own conduction of heat would leave a poor thermoelectric."]}, "run_times": {"this_property": ["r²SCAN+SOC single point with band energies, 13 runs (10 atoms, 210 k-points): from 24 s (bands at 4 k-points) to 54 s (bands at 95 k-points) on 16 vCPUs (AMD EPYC), summing to 8.9 min.", "Gaussian-process model of a hybrid's correction to the bands, 5 runs: 1 s each on 4 vCPUs (Intel Xeon), summing to 5 s.", "HSE06+SOC single point with band energies, 4 runs (10 atoms, 18 k-points, light settings): from 8.7 min (bands at 12 k-points) to 15 min (bands at 18 k-points) on 16 vCPUs (AMD EPYC), summing to 44 min.", "BoltzTraP2, band interpolation and Boltzmann transport (10 atoms, 12 bands, 716 irreducible k-points): 30 s on 4 vCPUs (Intel Xeon).", "BoltzTraP2, band interpolation and search for valleys (10 atoms, 12 bands, 716 irreducible k-points): 24 s on 4 vCPUs (Intel Xeon).", "Together these used 14 vCPU-hours."]}}